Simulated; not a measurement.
{"reaction": "AlEt2Cl + H2O → AlEtCl(OH) + C2H6", "what": "Exchange of Et in chlorodiethylaluminium with H2O, in the gas", "ligands": {"Et": "ethyl", "OH": "hydroxo"}, "about": "Each species is calculated as one uncharged molecule in vacuum, in its lowest form found, whatever its form in a real solid, liquid or vapour. Molecules are chosen to fill series, and some have never been made.", "series": ["Exchange of Et in AlEt2Cl with a co-reactant, in the gas"], "method": {"program": "The DFT code, in Gaussian basis sets, with all electrons and scalar relativity (X2C).", "structures": "Shapes, conformers and spins were searched with the learned potential OrbMol-v2. The lowest few of each spin were then relaxed in PBE0-D3(BJ), which also gave the harmonic vibrations. That used x2c-TZVPPall on C and H, and the energies' basis on other atoms.", "energies": "Single points on those structures, each with a search for lower electronic states, in x2c-TZVPPall (quadruple zeta from K on) with added diffuse functions, and with no counterpoise correction. Open shells are unrestricted, and so is a singlet where that lowers it. Each species has the spin that is lowest in ωB97M-V, which is the main method. ωB97M(2) is a double hybrid.", "CCSD(T)": "On restricted Hartree–Fock orbitals, in x2c-TZVPPall, plus MP2's change on going to x2c-QZVPPall with added diffuse functions. Hf to Hg instead have cc-pwCVTZ-PP and cc-pwCVQZ-PP, with core potentials. The valence is correlated, with any shells just under it, and the rest is frozen. It isn't extrapolated to a complete basis.", "thermal_terms": "An ideal gas at 1 bar, of rigid rotors with PBE0-D3(BJ)'s unscaled harmonic vibrations. The entropy of modes under about 100 cm⁻¹ is damped by Grimme's formula. Only one conformer counts, so entropies and free energies of floppy molecules are rough. All the methods share these terms, and the spin–orbit shift.", "charges_and_bond_orders": "Intrinsic charges and spin populations come from the DFT code's own form of intrinsic atomic orbitals, and bond orders are Wiberg–Mayer indices in similar orbitals.", "spin_orbit_coupling": "Only degenerate radicals' first-order lowering is counted, from their PBE0 orbitals, or for a free atom from the DFT code's built-in PBE atom."}, "check_against_measurements": "This reaction counts as unchecked, as the check had too few cases like it. On 30 measured exchange enthalpies (nearly all the mean, per ligand, of replacing all of a centre's halides, methyls or hydrides with HF or water), ωB97M-V is off by a mean of 5 kJ/mol (11%), and passes the marks that were set beforehand.", "check_of_the_search": "Of 139 random reactions that were searched again, with 2.5 times the effort and other random starts, 0 of 263 species and 2 of 32 saddles came out over 4 kJ/mol lower. The largest fall in a barrier was 41 kJ/mol (13%). The reaction enthalpies moved by a mean of 0.1 kJ/mol (0.04%). That leaves out 1 whose repeat hadn't ended.", "products_less_reactants": {"enthalpy_at_298_K_kJ_per_mol": {"ωB97M-V": -144.7, "PBE0-D3(BJ)": -138.8, "r²SCAN-D4": -150.0, "ωB97M(2)": -146.3, "CCSD(T)": -148.1}, "agreement": "The 5 values agree on its sign. They span 11 kJ/mol, or 8% of ωB97M-V's.", "its_parts_kJ_per_mol": {"ωB97M-V electronic energy": -147.7, "spin–orbit shift": 0.0, "PBE0-D3(BJ) zero-point energy": 6.9, "heating to 298 K": -3.9}, "PBE0-D3(BJ)_entropy_at_298_K_J_per_mol_K": 0, "ωB97M-V_Gibbs_energy_at_1_bar_kJ_per_mol": {"298 K": -145, "500 K": -146, "700 K": -147}, "D3(BJ)_dispersion's_part_of_PBE0's_value_kJ_per_mol": 4.9}, "barrier": {"path": "One step, in the reactant's spin, in which one molecule of the co-reactant binds to the centre, and passes a hydrogen to the leaving ligand's donor atom. No other mechanism was searched, and one may be faster. Any complex of the two reactants isn't calculated here. Where a Lewis acid meets a base such as NH3 or H2O, the barrier from their complex can be higher by 100 kJ/mol or more.", "search": "It's the lowest found in 24 tries with the learned potential OrbMol-v2, refined in PBE0-D3(BJ). Only the potential's own saddle, which lies close by, was followed downhill to both sides.", "check_against_measurements": "This kind of step is unchecked, as the check had no such case. A check on 9 measured activation energies (of β-hydride elimination from alkyls of B, Al and Ga, and of the decay of SiH4, Si2H6 and GeH4) missed its marks, as only 5 gave a saddle in PBE0. With ωB97M-V added for such saddles, 9 of the same cases give one, and ωB97M-V is off by a mean of 10 kJ/mol (6.3%), and most on Si2H6, whose saddle lies under its products. Its changes between like molecules are 83% off, and too few are clear for a verdict.", "notes": ["The saddle lies below the separate reactants, which first bind to each other."], "from_the_separate_reactants_to_the_saddle_without_tunnelling": {"enthalpy_at_298_K_kJ_per_mol": {"ωB97M-V": -14.1, "PBE0-D3(BJ)": -23.7, "r²SCAN-D4": -34.0, "ωB97M(2)": -10.1, "CCSD(T)": -11.4}, "agreement": "The 5 values agree on its sign. They span 24 kJ/mol, or 169% of ωB97M-V's.", "its_parts_kJ_per_mol": {"ωB97M-V electronic energy": -8.8, "spin–orbit shift": 0.0, "PBE0-D3(BJ) zero-point energy": 0.8, "heating to 298 K": -6.1}, "PBE0-D3(BJ)_entropy_at_298_K_J_per_mol_K": -155, "ωB97M-V_Gibbs_energy_at_1_bar_kJ_per_mol": {"298 K": 32, "500 K": 64, "700 K": 95}, "D3(BJ)_dispersion's_part_of_PBE0's_value_kJ_per_mol": -9.2}, "saddle_in_PBE0-D3(BJ)": {"imaginary_wavenumber_cm⁻¹": 1220, "breaking": [{"bond": "O–H", "length_Å": 1.18, "order": 0.45}, {"bond": "Al–C", "length_Å": 2.112, "order": 0.42}], "forming": [{"bond": "C–H", "length_Å": 1.502, "order": 0.32}, {"bond": "Al–O", "length_Å": 1.874, "order": 0.42}], "moving_hydrogen's_intrinsic_charge_e": 0.34, "centre's_intrinsic_charge_e": 1.16, "atoms_Å": "Al 0.000 0.000 0.000; C -1.560 -0.866 2.664; C -1.064 -1.296 1.285; H -0.815 -1.073 3.437; H -2.477 -1.384 2.956; H -1.761 0.207 2.692; H -1.878 -1.139 0.555; H -0.898 -2.376 1.234; C 0.449 -2.056 -2.035; C 0.114 -0.574 -1.853; H 1.401 -2.314 -1.564; H -0.312 -2.700 -1.588; H 0.525 -2.334 -3.090; H -0.830 -0.334 -2.355; H 0.866 0.047 -2.353; Cl -0.518 2.003 0.490; O 1.431 -0.523 1.091; H 0.401 -0.992 1.421; H 1.774 0.106 1.731"}}, "rates": {"method": "Transition-state theory for this one path, with no tunnelling or recrossing, for a free precursor molecule in 100 Pa of the co-reactant. It's capped where the step or its reverse would outrun the collisions of hard spheres 5 Å across. Where the two bind by over about 90 kJ/mol, most of the precursor can be held as their complex, and reacts more slowly than this. It's the forward rate alone, in the high-pressure limit, so a small molecule at a reactor's pressure can be far slower, and a surface far faster. The rates aren't checked against measurements, and an error of 10 kJ/mol changes one 8-fold at 300 °C. The methods share their entropies, whose error can be tenfold too, and isn't in the spread.", "200 °C": {"log10_of_the_rate_per_s": {"ωB97M-V": 3.4, "PBE0-D3(BJ)": 4.5, "r²SCAN-D4": 5.6, "ωB97M(2)": 3.0, "CCSD(T)": 3.1}, "spread_across_methods_in_powers_of_ten": 2.6, "in_ωB97M-V": {"set_by": "the saddle", "ΔH_kJ_per_mol": -14, "log10_of_the_prefactor_of_exp(−ΔH/RT)_per_s": 1.9}}, "300 °C": {"log10_of_the_rate_per_s": {"ωB97M-V": 3.2, "PBE0-D3(BJ)": 4.1, "r²SCAN-D4": 5.0, "ωB97M(2)": 2.9, "CCSD(T)": 3.0}, "spread_across_methods_in_powers_of_ten": 2.2, "in_ωB97M-V": {"set_by": "the saddle", "ΔH_kJ_per_mol": -14, "log10_of_the_prefactor_of_exp(−ΔH/RT)_per_s": 2.0}}, "400 °C": {"log10_of_the_rate_per_s": {"ωB97M-V": 3.1, "PBE0-D3(BJ)": 3.9, "r²SCAN-D4": 4.7, "ωB97M(2)": 2.8, "CCSD(T)": 2.9}, "spread_across_methods_in_powers_of_ten": 1.9, "in_ωB97M-V": {"set_by": "the saddle", "ΔH_kJ_per_mol": -13, "log10_of_the_prefactor_of_exp(−ΔH/RT)_per_s": 2.1}}}, "species": [{"species": "AlEt2Cl", "name": "chlorodiethylaluminium", "formula": "C4H10AlCl", "spin": "singlet", "starts_relaxed": {"by the learned potential": 32, "by DFT, until clearly higher": 3}, "in_PBE0-D3(BJ)": {"bonds_to_the_centre": [{"ligand": "Et", "count": 2, "distances_Å": {"Al–C": 1.952}, "bond_order": 0.82, "relaxed_force_constant_N_per_m": 226, "ligand's_intrinsic_charge_e": -0.35}, {"ligand": "Cl", "count": 1, "distances_Å": {"Al–Cl": 2.116}, "bond_order": 0.94, "relaxed_force_constant_N_per_m": 231, "ligand's_intrinsic_charge_e": -0.39}], "angles_degrees": {"C–Al–C": [125], "C–Al–Cl": [117, 118]}, "centre's_charge_e": {"intrinsic": 1.09, "Bader": 2.29}, "dipole_moment_D": 2.15, "highest_filled_level_eV": -7.33, "orbital_gap_eV": 6.66, "zero_point_energy_kJ_per_mol": 343.1, "entropy_at_298_K_J_per_mol_K": 403, "strongest_harmonic_infrared_bands_[cm⁻¹,km/mol]": [[629, 142], [650, 62], [3040, 85], [3105, 56], [3118, 48]], "atoms_Å": "Al 0.000 0.000 0.000; C -1.212 -0.624 2.640; C -1.010 -1.144 1.218; H -0.259 -0.453 3.144; H -1.787 -1.323 3.253; H -1.741 0.331 2.646; H -1.979 -1.345 0.743; H -0.510 -2.121 1.235; C 1.239 0.587 -2.637; C 0.426 -0.441 -1.853; H 0.726 1.549 -2.689; H 2.206 0.776 -2.167; H 1.431 0.261 -3.662; H 0.940 -1.410 -1.845; H -0.525 -0.645 -2.362; Cl 0.682 1.860 0.745"}}, {"species": "H2O", "name": "water", "formula": "H2O", "smiles": "O", "spin": "singlet"}, {"species": "AlEtCl(OH)", "name": "chloro(ethyl)(hydroxo)aluminium", "formula": "C2H6AlClO", "spin": "singlet", "starts_relaxed": {"by the learned potential": 32, "by DFT, until clearly higher": 3}, "in_PBE0-D3(BJ)": {"bonds_to_the_centre": [{"ligand": "Et", "count": 1, "distances_Å": {"Al–C": 1.939}, "bond_order": 0.82, "relaxed_force_constant_N_per_m": 237, "ligand's_intrinsic_charge_e": -0.34}, {"ligand": "Cl", "count": 1, "distances_Å": {"Al–Cl": 2.106}, "bond_order": 0.92, "relaxed_force_constant_N_per_m": 242, "ligand's_intrinsic_charge_e": -0.39}, {"ligand": "OH", "count": 1, "distances_Å": {"Al–O": 1.689}, "bond_order": 0.83, "relaxed_force_constant_N_per_m": 409, "ligand's_intrinsic_charge_e": -0.5}], "angles_degrees": {"C–Al–Cl": [121], "C–Al–O": [120], "Cl–Al–O": [118]}, "centre's_charge_e": {"intrinsic": 1.23, "Bader": 2.38}, "dipole_moment_D": 0.8, "highest_filled_level_eV": -8.16, "orbital_gap_eV": 7.41, "zero_point_energy_kJ_per_mol": 210.6, "entropy_at_298_K_J_per_mol_K": 364, "strongest_harmonic_infrared_bands_[cm⁻¹,km/mol]": [[377, 115], [609, 103], [677, 256], [877, 105], [3974, 84]], "atoms_Å": "Al 0.000 0.000 0.000; C 0.918 -0.457 2.761; C 0.276 0.572 1.833; H 0.322 -1.369 2.827; H 1.908 -0.755 2.411; H 1.034 -0.067 3.775; H 0.873 1.490 1.799; H -0.698 0.889 2.222; Cl 0.536 -1.935 -0.635; O -0.684 1.056 -1.128; H -0.844 0.831 -2.041"}}, {"species": "C2H6", "name": "ethane", "formula": "C2H6", "smiles": "CC", "spin": "singlet"}], "run_times": ["search over shapes, conformers and spins, with the learned potential OrbMol-v2, 4 runs (3 to 16 atoms): 12 to 121 s each on 4 vCPUs (AMD EPYC, Intel Xeon).", "PBE0-D3(BJ) relaxations and vibrations, in the DFT code (16 atoms): 151 s on 8 vCPUs (Intel Xeon).", "single points in four functionals, with PBE0's charges and bond orders, in the DFT code, 2 runs (16 to 19 atoms): 56 to 96 s each on 8 vCPUs (AMD EPYC).", "PBE0-D3(BJ) relaxations and vibrations, in the DFT code, 3 runs (3 to 11 atoms): 7 to 106 s each on 4 vCPUs (AMD EPYC).", "single points in four functionals, with PBE0's charges and bond orders, in the DFT code, 3 runs (3 to 11 atoms): 13 to 53 s each on 4 vCPUs (AMD EPYC).", "CCSD(T) in a triple-zeta basis, and MP2 in a quadruple-zeta one, in the DFT code, 3 runs (11 to 19 atoms): 23 to 260 s each on 16 vCPUs (AMD EPYC).", "CCSD(T) in a triple-zeta basis, and MP2 in a quadruple-zeta one, in the DFT code, 2 runs (3 to 8 atoms): 3 to 8 s each on 4 vCPUs (AMD EPYC).", "search for the saddle point, with the learned potential OrbMol-v2 (19 atoms): 454 s on 4 vCPUs (AMD EPYC).", "PBE0-D3(BJ) saddle search and vibrations, in the DFT code (19 atoms): 74 s on 8 vCPUs (AMD EPYC)."]}